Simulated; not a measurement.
{"formula": "Cr2Se3", "space_group": "R-3m", "property": "magnetic ground state among collinear orders", "method": {"name": "r²SCAN+rVV10", "program": "dft", "known_error": "On insulators without a U in our tests, it told rightly whether a magnet has a net moment or is an antiferromagnet in 124 of 135, missed measured ordered moments by 0.4 μB on average, and gave an order to 9 of 22 that really have none. Its competing phases and elements may have used any of our builds. Put on one zero, their energies agreed within 0.13 meV per atom in nine of ten, but about one magnetic run in fifty ended in another state."}, "notes": ["The moments are spins alone, and a site's is that within a sphere whose radius is about 0.4 of its atom's shortest bond.", "A label such as Se2 counts that element's sites, in the structure's order."], "caution": "Some of these results are doubtful; see the notes after them.", "values": {"magnetic_order": "ferromagnetic", "kind_of_order_is_decided_in_this_method": false, "net_moment_μB_per_formula_unit": 6.0, "magnetisation_T": 0.69, "site_moments_μB": {"Cr": 2.93, "Se2": -0.17}, "list_of_orders": [{"order": "parallel spins", "energy_meV_per_magnetic_atom": 0}, {"order": "spins opposed in none of the Cr–Cr pairs at 3.60 Å, none at 3.87 Å, none at 5.29 Å and all at 5.75 Å", "energy_meV_per_magnetic_atom": 3.3}, {"order": "spins opposed in none of the Cr–Cr pairs at 3.60 Å, all at 3.87 Å, all at 5.29 Å and none at 5.75 Å", "energy_meV_per_magnetic_atom": 8.5}, {"order": "spins opposed in none of the Cr–Cr pairs at 3.60 Å, all at 3.87 Å, all at 5.29 Å and all at 5.75 Å", "energy_meV_per_magnetic_atom": 10.8}]}, "measured": ["Measured on Cr2Se3 (R-3): ordered moment 2.6 μB (for Cr, 6.5 K, quoted from the magnetic structure study of Adachi et al.)."], "structure": {"cell": {"a": 3.602, "c": 27.046}, "sites": [["Cr", "6c", 0, 0, 0.3938], ["Se", "3a", 0, 0, 0], ["Se", "6c", 0, 0, 0.2236]], "relaxed_in": "r²SCAN+rVV10", "starting_structure": "a calculated one from the Alexandria database"}, "ground_state": {"method": "r²SCAN+rVV10", "program": "dft", "energy_above_hull_meV_per_atom": 65}, "notes_on_the_results": {"notes": ["By their coarse meshes of k-points, the list's energies can be several meV off.", "The crystal lies 65 meV per atom above another structure of this formula, a measured one (COD 1527062) in space group R-3.", "The magnetic order is undecided, since the lowest states are too close to rank with confidence. One of them has opposed spins and no net moment, and the values are for another. The pairs that Se bridges at over 140° are Cr–Se–Cr at 5.29 Å (180°).", "This is the lowest state found from 11 collinear starts. The list's distances and energies, per Cr, are from rougher runs with fewer k-points, on the structure relaxed from parallel spins. With the two compared states relaxed and with the full k-points, the best other state lies 3.1 meV per Cr higher. The gap depends on the order: in r²SCAN+rVV10 and on the same k-points, another state, with opposed spins and no net moment, has a gap of 0.55 eV. The list leaves out further states, from +48 up.", "Calculated moments can open a gap as narrow as this crystal's in one that is really a metal, as r²SCAN's do in TaSe₂, though a real gap may also be wider."]}}